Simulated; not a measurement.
{"formula": "Ba2LaBiO6", "space_group": "C2/m", "property": "elastic stiffness", "method": {"name": "r²SCAN, from the stresses under strains of about 1% with the atoms relaxed, at 0 K", "program": "dft", "known_error": "In our tests of r²SCAN on semiconductors and insulators without moments, the bulk modulus was typically 6% from the measured one (167 crystals), and the shear modulus 4%, mostly too high (57)."}, "notes": ["The constants are the independent ones, in Voigt's notation, with x along a and y in the plane of a and b.", "The first three moduli are a polycrystal's, as Hill's means of Reuss's and Voigt's bounds, and they give the sound speeds and the Debye temperature. The hydrostatic bulk modulus is a single crystal's, in the limit of zero pressure. The minimum conductivity is Cahill's estimate of what vibrations alone would carry in the same solid fully disordered, at high temperature, and isn't the crystal's.", "An elastically stable crystal can still have unstable vibrations.", "The values leave out spin–orbit coupling.", "The remaining notes are on the crystal's structure and ground state.", "The gap in r²SCAN is typically 20 to 30% too narrow, by our tests."], "structure": {"cell": {"a": 10.717, "b": 6.204, "c": 6.27, "beta": 125.12}, "sites": [["Ba", "4i", 0.2475, 0, 0.7392], ["La", "2a", 0, 0, 0], ["Bi", "2d", 0, 0.5, 0.5], ["O", "4i", 0.2659, 0, 0.189], ["O", "8j", 0.0427, 0.2614, 0.3097]], "relaxed_in": "r²SCAN", "starting_structure": "a calculated one from the Materials Project"}, "values": {"bulk_modulus_GPa": 115, "shear_modulus_GPa": 43.0, "young_modulus_GPa": 115, "poisson_ratio": 0.33, "elastically_stable": true, "elastic_constants_GPa": {"C11": 189, "C12": 64.2, "C13": 89.9, "C22": 181, "C23": 89.3, "C33": 182, "C44": 43.8, "C55": 60.4, "C66": 28.8, "C15": 7.2, "C25": -14.5, "C35": -11.8, "C46": -15.3}, "density_g_per_cm3": 7.0, "hydrostatic_bulk_modulus_GPa": 114, "bulk_modulus_bounds_GPa": [114, 115], "shear_modulus_bounds_GPa": [38.8, 47.2], "universal_anisotropy_index": 1.1, "bulk_over_shear_modulus": 2.67, "young_moduli_along_x_y_z_GPa": [138, 132, 117], "linear_compressibilities_along_x_y_z_per_TPa": [2.96, 3.35, 2.44], "longitudinal_sound_speed_km_per_s": 4.96, "transverse_sound_speed_km_per_s": 2.48, "mean_sound_speed_km_per_s": 2.78, "debye_temperature_K": 322, "minimum_lattice_thermal_conductivity_W_per_m_K": 0.83}, "ground_state": {"method": "r²SCAN", "program": "dft", "energy_above_hull_meV_per_atom": 0, "magnetic_order": "none"}, "run_times": {"this_property": ["r²SCAN relaxation in a fixed cell for the elastic constants, 9 runs (10 atoms, 5×5×5 k-mesh): from 13 s (5 steps) to 59 s (9 steps) on 16 vCPUs, summing to 4.4 min."]}}